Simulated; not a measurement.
{"formula": "RbAg2SbS4", "space_group": "P3_221", "property": "relaxed structure and ground state", "method": {"name": "BLYP", "program": "dft", "in_general": "The crystal is relaxed with density functional theory in a plane-wave PAW code, using BLYP, a GGA functional, with spin. DFT starts from a learned potential's guess (PET-MAD or PET-OMat) where that lies near the starting structure, and from the starting structure too where the guess goes far. A few collinear magnetic orders are tried wherever a moment survives, and the relaxation keeps the starting symmetry unless such an order lowers it. All this is at 0 K, for perfectly ordered crystals, without zero-point energy, spin–orbit coupling, a Hubbard U or long-range dispersion forces."}, "values": {"volume_Å3_per_atom": 31.99, "density_g_per_cm3": 3.58, "formation_energy_eV_per_atom": -0.442, "band_gap_eV": 0.83, "least_direct_gap_eV": 1.29, "magnetic_order": "none"}, "structure": {"cell": {"a": 6.885, "c": 18.699}, "sites": [["Rb", "3a", 0.4514, 0, "2/3"], ["Ag", "6c", 0.1405, 0.3543, 0.5496], ["Sb", "3b", 0.2651, 0, "1/6"], ["S", "6c", 0.0312, 0.4837, 0.9382], ["S", "6c", 0.104, 0.7732, 0.5054]], "relaxed_in": "BLYP", "starting_structure": "a measured one from the Crystallography Open Database", "before_relaxation": {"space_group": "P3_221", "cell": {"a": 6.63, "c": 16.7}, "sites": [["Rb", "3a", 0.443, 0, "2/3"], ["Ag", "6c", 0.0979, 0.3807, 0.5705], ["Sb", "3b", 0.2782, 0, "1/6"], ["S", "6c", 0.0198, 0.4934, 0.9467], ["S", "6c", 0.0924, 0.7598, 0.5079]]}}, "measured": ["Measured at an unlisted temperature: a = 6.630 Å and c = 16.700 Å (Schimek et al., Journal of Solid State Chemistry, 1996; COD 1509707). The relaxed volume is 20.8% larger. In the measured cell, the relaxed fractional coordinates put the farthest atom 0.53 Å from its measured place. One Ag atom's 4 nearest S in the measured crystal lie at a mean of 2.62 Å, and in the relaxed one the same atoms lie at a mean of 2.94 Å. One Rb atom's 6 nearest Ag in the measured crystal lie at a mean of 4.03 Å, and in the relaxed one the same atoms lie at a mean of 4.46 Å. Either the calculation or the measurement may be at fault, since published coordinates are often much less sure than the cell."], "notes_on_the_results": {"notes": ["Relaxed RbAg₂SbS₄: space group P3_221, 24 atoms in the primitive cell, 31.99 Å³ per atom, 3.58 g/cm³", "Neighbours: Rb has 8 S at 3.55 to 3.77 Å. Ag has 3 S (1 at 2.46, 1 at 2.47 and 1 at 3.13 Å, the nearest two 170° apart) and 1 Ag at 3.15 Å [AgS₃, flat, with angles of 90, 99 and 170°; 2 more S at 3.72 to 3.78 Å]. Sb has 4 S at 2.42 Å [SbS₄ tetrahedron]. S1 has 1 Sb at 2.42 Å, 1 Ag at 2.47 Å (Sb–S–Ag 99°) and 2 Rb at 3.55 and 3.75 Å. S2 has 1 Sb at 2.42 Å, 2 Ag at 2.46 and 3.13 Å and 2 Rb at 3.68 and 3.77 Å. The shortest Ag–Sb distance is 3.71 Å.", "DFT ends in this structure both from the starting structure and from a learned potential's guess.", "Formation energy: −0.442 eV per atom, from bcc Rb (space group Im-3m), fcc Ag (space group Fm-3m), rhombohedral Sb (space group R-3m) and orthorhombic S₈ (space group Fddd).", "Magnetism: no moments survive from a start with parallel spins.", "Band gap (BLYP): 0.83 eV, indirect, from M to Γ. The least direct gap is 1.29 eV, at a point near k = (0, 0, 0.17). Here k is in the reciprocal axes of the conventional cell."]}, "run_times": {"this_calculation": ["BLYP single point, 5 runs (24 atoms): from 35 s (36 k-points, spin-polarised) to 50 s (72 k-points) on 4 vCPUs (AMD EPYC), summing to 3.6 min.", "BLYP relaxation, 5 runs (24 atoms, 36 k-points): from 9 s (5 steps) to 44 s (12 steps) on 16 vCPUs, summing to 1.7 min.", "BLYP single point with band energies, 2 runs (24 atoms, 36 k-points): 21 s (bands at 19 k-points) and 48 s (bands at 48 k-points) on 16 vCPUs.", "Together these used 61 vCPU-minutes."]}}